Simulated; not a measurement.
{"film": "amorphous InGaZnO₄ of low density (4.75 g/cm³)", "defect": "an oxygen vacancy", "method": "Plane-wave PAW DFT in VASP 6.6.1, with the potentials In_d, Ga_d_GW, Zn, O and H, at 450 eV, in a periodic amorphous cell of about 72 metal atoms, made self-consistent at the one k-point (¼, ¼, ¼). Each run begins with a rough one in PBEsol, which in a charged cell gives a BRMIX warning, as it starts from neutral atoms. Every run is a single point at a structure that r²SCAN relaxed in our DFT code, in a cell that a learned potential had quenched. A defect's structure is a minimum from a search about one site. It needn't be the lowest there, nor its charge the stable one. The cell has one defect for about 100 O, and a uniform background cancels any charge. Its O are matched to the perfect film's by the least movement, which also names any vacant site, and a distance from the defect is from the nearest of that site and its H. r²SCAN and LAK are meta-GGAs, and HSE06 is a screened hybrid. A hyperfine coupling, as ESR or ENDOR sees it, is between the cell's one unpaired electron and a nucleus, with the atoms at rest, scalar relativity and no spin–orbit coupling. It has an isotropic (Fermi contact) part and a dipolar one, and its principal values include both. The core's polarisation is included for O, and left out for the metals. The nuclear g-factors are 5.586 for ¹H, −0.758 for ¹⁷O, 1.231 for ¹¹⁵In, 1.344 for ⁶⁹Ga and 0.350 for ⁶⁷Zn, from PySCF's table. An atom's spin is that within its own sphere, so the atoms' spins add up to less than one, and H's small sphere holds only about 37% of a neutral H atom's. The spread is the share of the atoms over which the spin lies, by the participation ratio of their spins' sizes. The pattern's standard deviation is that in field of all the ESR lines together, resolved splittings included, from the couplings of all the cell's In, Ga and H, taken as those isotopes, over all directions, at a g of 2 and in a much greater field. It isn't one line's width, and where one nucleus gives most of it, ESR may see separate lines. In, Ga and Zn count as bonded to O within 2.65, 2.35 and 2.5 Å, and to H within 2.45, 2.2 and 2.25, and H to O within 1.3.", "film's_making": "The film is modelled by 8 cubic, periodic and stoichiometric cells of 168 atoms, with no surface and no hydrogen of their own. A learned potential cooled each from a melt, at 10 K/ps from 1,900 to 700 K, in a swollen box that it then released, which left it less dense, with wider voids. r²SCAN relaxed the cells to zero pressure, though a cube keeps a shear stress of about 1 GPa, and aged them: it put a vacancy (neutral, and +2) or a proton at each O, or a hydride beside each metal atom, relaxed, undid that and relaxed again, and kept any form that was over 0.04 eV lower with no O–O or metal–metal bond. A wider search can still find lower ones. A sputtered or ALD film isn't made so, and its structure may differ.", "known_errors": "Such a form is almost never the stable one, and many sites have none. Of about 2,100, 99% lay over the mean of the two neighbouring charges in HSE06, and a neutral H atom by 1.7 to 3.2 eV. In eight small radicals in r²SCAN, each element's largest principal values were on average within 3% of those of PySCF with all electrons. In another, whose spin lies in a p orbital of O, r²SCAN's isotropic part there was 50% too large, and HSE06's 4%. At a Zn with spin in its d shell, the core's term that is left out can exceed the isotropic coupling. In six defects' cells in r²SCAN, four k-points moved the largest isotropic coupling by at most 3%, though in three the gap closed, so a larger cell, which wasn't tried, might not hold the electron so. LAK's and HSE06's values are at r²SCAN's structure, and would differ at their own. No second code has repeated a film.", "lab_check": "Against the largest principal values at ten nuclei, of interstitial Zn in ZnSe, H in CaF₂, muonium in MgO and the radicals ZnH, GaO and InO, HSE06's median miss was 5%, with eight within 30%, which passes our bars of 15% and three quarters. r²SCAN's was 5%, and LAK's 6%. But the only Ga and In among them, in GaO and InO, were 46 and 68% too small in HSE06, 30 and 44% in r²SCAN, and 10 and 12% in LAK. We found no measured coupling of a vacancy, or in a film.", "series": "Hyperfine couplings: oxygen vacancies in amorphous InGaZnO₄ of low density (4.75 g/cm³)", "cell": {"name": "cell 1, site 164", "atoms_with_no_defect": "In24 Ga24 Zn24 O96", "side_Å": 13.92, "film's_density_g/cm³": 4.75}, "charge": "+1", "metals_about_the_vacant_site_in_the_perfect_film": "InGaZn", "atoms_within_4_Å_of_the_defect_or_described_below,_by_their_numbers_in_this_cell,_xyz_in_Å": "the vacant site: 0.00 0.00 0.00; In 5: -0.84 1.38 -0.64; Zn 54: 1.65 -0.07 -0.90; O 163: -2.59 0.11 -0.62; O 73: -1.18 -2.28 0.75; O 135: -0.29 0.74 -2.61; Ga 37: -2.09 -1.63 -0.71; O 80: -1.61 2.05 1.15; Zn 70: 0.79 -2.55 1.06; O 146: 2.48 -1.47 0.40; O 122: 1.77 -1.48 -2.18; O 97: -1.26 -2.15 -2.27; O 125: 2.79 1.37 -1.45; Zn 57: -2.30 0.93 2.56; O 133: -0.27 3.23 -1.51; O 99: -1.85 -0.83 3.15; Zn 61: 3.30 2.00 0.23; Ga 41: 2.52 -2.74 -1.06; O 142: 1.01 -3.72 -0.52; In 10: 3.78 0.93 -3.20; Ga 44: -0.97 -0.07 -4.09", "electrons": "one more than O²⁻, OH⁻, H⁻ and H₂ need", "energy_over_the_mean_of_the_two_neighbouring_charges'_forms_in_HSE06_in_dft,_which_is_positive_if_this_form_is_never_the_stable_one_eV": 0.07, "spin's_spread": {"r²SCAN": 0.048, "LAK": 0.048, "HSE06": 0.041}, "atom_with_the_most_spin_in_its_sphere": {"r²SCAN": "In 5", "LAK": "In 5", "HSE06": "In 5"}, "nuclei,_which_are_any_H_and_the_atoms_with_the_most_spin_or_contact_density": [{"nucleus": "¹¹⁵In of atom 5", "neighbours": "O at 2.06, 2.12, 2.14 and 2.16 Å; nearest metal Zn at 2.89 Å", "from_the_defect_Å": 1.74, "in_the_perfect_film": "O at 2.05, 2.10, 2.12, 2.13 and 2.19 Å; nearest metal Ga at 2.84 Å", "moved_from_there_Å": 0.42, "spin_in_s,_p_and_d": {"r²SCAN": "0.070 0.067 0.015", "LAK": "0.071 0.073 0.013", "HSE06": "0.086 0.072 0.016"}, "isotropic_coupling_MHz": {"r²SCAN": 2117, "LAK": 2044, "HSE06": 2356}, "principal_values_MHz": {"r²SCAN": [2038, 2046, 2269], "LAK": [1960, 1968, 2204], "HSE06": [2269, 2276, 2524]}}, {"nucleus": "⁶⁷Zn of atom 54", "neighbours": "O at 1.91, 1.92 and 2.08 Å; nearest metal Ga at 2.82 Å", "from_the_defect_Å": 1.88, "in_the_perfect_film": "O at 1.89, 1.93, 1.93 and 2.12 Å; nearest metal Ga at 2.81 Å", "moved_from_there_Å": 0.11, "spin_in_s,_p_and_d": {"r²SCAN": "0.049 0.049 0.007", "LAK": "0.051 0.050 0.006", "HSE06": "0.051 0.049 0.007"}, "isotropic_coupling_MHz": {"r²SCAN": 221, "LAK": 219, "HSE06": 220}, "principal_values_MHz": {"r²SCAN": [211, 214, 240], "LAK": [208, 210, 238], "HSE06": [210, 212, 239]}}, {"nucleus": "¹⁷O of atom 135", "neighbours_(and_how_many_O_each_metal_has)": "Ga at 1.82 Å (4 O), In at 2.14 Å (4 O), In at 2.15 Å (5 O)", "from_the_defect_Å": 2.72, "in_the_perfect_film": "Ga at 1.80 Å (4 O), In at 2.11 Å (5 O), In at 2.13 Å (5 O)", "moved_from_there_Å": 0.21, "spin_in_s,_p_and_d": {"r²SCAN": "0.011 0.055 0.000", "LAK": "0.010 0.055 0.000", "HSE06": "0.012 0.055 0.000"}, "isotropic_coupling_MHz": {"r²SCAN": -96, "LAK": -95, "HSE06": -103}, "principal_values_MHz": {"r²SCAN": [-85, -86, -118], "LAK": [-85, -86, -115], "HSE06": [-92, -92, -125]}}, {"nucleus": "¹⁷O of atom 80", "neighbours_(and_how_many_O_each_metal_has)": "Ga at 1.83 Å (4 O), Zn at 1.94 Å (4 O), In at 2.06 Å (4 O)", "from_the_defect_Å": 2.85, "in_the_perfect_film": "Ga at 1.83 Å (4 O), Zn at 1.95 Å (4 O), In at 2.05 Å (5 O)", "moved_from_there_Å": 0.39, "spin_in_s,_p_and_d": {"r²SCAN": "0.005 0.040 0.000", "LAK": "0.005 0.044 0.000", "HSE06": "0.006 0.039 0.000"}, "isotropic_coupling_MHz": {"r²SCAN": -45.5, "LAK": -47.1, "HSE06": -46.7}, "principal_values_MHz": {"r²SCAN": [-37.7, -37.8, -61.2], "LAK": [-39.0, -39.3, -63.1], "HSE06": [-38.8, -38.9, -62.5]}}, {"nucleus": "⁶⁹Ga of atom 44", "neighbours": "O at 1.82, 1.83, 1.86 and 1.92 Å; nearest metal In at 2.97 Å", "from_the_defect_Å": 4.2, "in_the_perfect_film": "O at 1.80, 1.83, 1.85 and 1.89 Å; nearest metal In at 2.93 Å", "moved_from_there_Å": 0.09, "spin_in_s,_p_and_d": {"r²SCAN": "0.004 0.004 0.001", "LAK": "0.004 0.004 0.001", "HSE06": "0.004 0.005 0.001"}, "isotropic_coupling_MHz": {"r²SCAN": 86.3, "LAK": 80.1, "HSE06": 82.0}, "principal_values_MHz": {"r²SCAN": [82.5, 82.8, 93.5], "LAK": [76.3, 76.7, 87.3], "HSE06": [78.0, 78.3, 89.6]}}, {"nucleus": "¹¹⁵In of atom 10", "neighbours": "O at 2.06, 2.14, 2.14, 2.17 and 2.26 Å; nearest metal Zn at 3.20 Å", "from_the_defect_Å": 5.04, "in_the_perfect_film": "O at 2.05, 2.13, 2.14, 2.18 and 2.27 Å; nearest metal Zn at 3.22 Å", "moved_from_there_Å": 0.08, "spin_in_s,_p_and_d": {"r²SCAN": "0.005 0.003 0.001", "LAK": "0.005 0.003 0.001", "HSE06": "0.005 0.002 0.001"}, "isotropic_coupling_MHz": {"r²SCAN": 158, "LAK": 133, "HSE06": 130}, "principal_values_MHz": {"r²SCAN": [155, 156, 164], "LAK": [130, 130, 139], "HSE06": [127, 128, 136]}}], "ESR_pattern's_standard_deviation_mT": {"whole": {"r²SCAN": 218.4, "LAK": 210.7, "HSE06": 242.6}, "without_the_nucleus_that_adds_most": {"r²SCAN": 19.0, "LAK": 15.7, "HSE06": 15.2}}, "run_times": ["r²SCAN single point with spin, and hyperfine couplings, in VASP (167 atoms): 1,737 s on 16 vCPUs (Intel Xeon).", "LAK single point with spin, and hyperfine couplings, in VASP (167 atoms): 3,962 s on 16 vCPUs (AMD EPYC).", "HSE06 single point with spin, and hyperfine couplings, in VASP (167 atoms): 5,443 s on 32 vCPUs (AMD EPYC)."]}